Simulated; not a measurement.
{"fragment": "IrF6", "formula": "IrF6", "covered_by": "Si*, 12 in the cell, or 7.6 a nm²", "face": "IrSi(011)", "about": "Part of a network of reactions for the thermal atomic layer deposition of IrSi on itself. The slab was cut from the crystal at rev-vdW-DF2's lattice (a = 5.556, b = 3.295, c = 6.265 Å), and is 7.4 Å thick, with its lowest 50% of atoms held and Si outermost. In rev-vdW-DF2 it had the lowest surface energy, by only 1 to 3%, of 38 endings of 9 low-index faces that aren't polar, each in its smallest cell, at chemical potentials midway between those of the film's equilibria with its two neighbouring solids. In rev-vdW-DF2's tests of this slab with Cl, CO and an adatom, a finer k-mesh than the energies' moved an energy of adsorption by up to 0.03 eV (1.6%), and more held layers by 0.07 eV (4.1%), where the percentages are of those energies' mean size.", "method": "Plane-wave PAW DFT in our DFT code. rev-vdW-DF2 made the structures and vibrations, from starts that learned potentials proposed, and r²SCAN+rVV10, optB88-vdW and RPBE are single points on those structures. optB88-vdW is close kin to rev-vdW-DF2, so their agreement shows little. RPBE has no dispersion, so it binds large fragments too weakly, to the slab and to each other. A star marks what is adsorbed. Energies are electronic, with no zero-point energy unless they say so. PET-MAD ran with D3 dispersion. The slab is Ir48Si48, with its lowest 48 atoms held, in a cell of 1.57 nm² by 25 Å, with a dipole correction. Its k-mesh is 2×2 shifted for structures and 2×2 shifted for energies, which are extrapolated from a Gaussian smearing of 0.2 eV. Each energy had a search for lower electronic states. rev-vdW-DF2's also tested for a magnet, and the other methods have spin only where it found one. In a bond or a structure the slab's atoms are marked (s) and the layer's (l), and z is from the slab's highest atom under the layer alone. Atoms count as bonded within 1.22 times the sum of their covalent radii plus 0.1 Å, and hollows of different stacking aren't told apart. Wavenumbers are with the slab held still, so by the reduced mass the stretch of a bond to one of its atoms is too low, by up to about half where that atom is much the lighter. The layer is held still too, so the stretch of a heavy atom's bond to one of its light atoms can be several times too low. The layer serves as the surface. Its atoms stay near their places in the lowest arrangement found in which all touch the slab, and none of the slab's moves by over about 1.8 Å. Each energy is taken against that layer alone. Whatever the equation names is added to the whole layer. Whether such a layer would form, or last at a process's temperature, isn't tested here.", "the_layer_alone_in_rev-vdW-DF2": {"copies_by_their_bonds": {"Si to 2 Ir and 1 Si": 8, "Si to 2 Ir": 4}, "contacts_of_bonding_length_between_copies": {"Si–Si": 12}}, "known_errors": ["Against 9 binding energies of H, O and small molecules on Ru, Rh and Ir, derived from measurements, the mean absolute error was 0.33 eV (29% of the mean size) in rev-vdW-DF2, 0.49 (43%) in r²SCAN+rVV10, 0.33 (29%) in optB88-vdW and 0.29 (25%) in RPBE. In rev-vdW-DF2, all of them were too strong. RPBE's error is mostly that of NH₃ and two alkanes, which it binds too weakly or not at all. In rev-vdW-DF2, 7 differences between them of over 0.2 eV (0.61 on average) were 25% off, and 100% had the right sign. So rev-vdW-DF2 missed our pass mark (0.2 eV and 25%, with differences under 50% off and 85% right in sign). Trends between faces are barely tested. No measured case had a halogen, a precursor or a large ligand, or was on Mo or a compound.", "In all 26 whole reactions that were checked against tabulated enthalpies (of metal halides, carbonyls and RuO₄), all four methods put the way from the gaseous precursor to the film too far uphill, by a mean 1.6 to 1.9 eV a molecule (47% to 57% of the mean size). Their spread doesn't show this error, and how it's shared among the steps is unknown.", "That check is of clean faces. Among spectators only two values were checked, water's binding among O on Ru and CO's barrier to burning among O on Rh (with 0.44 of a layer, against the measured 0.5), and the mean absolute error was 0.18 eV (20% of the mean size) in rev-vdW-DF2, 0.33 (37%) in r²SCAN+rVV10, 0.18 (21%) in optB88-vdW and 0.27 (30%) in RPBE. These are too few for a pass.", "A lower arrangement may exist. A fragment that is no step's reactant has seldom had such a start.", "Of 161 random states and tops on covered faces, a search twice as long from another seed found one lower by over 0.1 eV for 29 (18%), by 1.12 eV at most, and only a higher one for 25. It found one for 1 of the 2 that had none.", "In 14 random cases with no spin in the narrower cells, VASP's r²SCAN+rVV10 gave the saddles' heights over their two ends within 0.008 eV of this program's on average (1.0% of their mean size), and 0.04 eV at worst."], "search": "The learned potential PET-MAD relaxed 112 starts, and then 96 changes to the lowest. The starts brought the free molecule down onto the layer, and as that could bond its centre to the surface, 72 more were docked. Another learned potential relaxed the lowest again, with more starts. DFT relaxed 5 of the proposed structures.", "reaction": "IrF6(g) → IrF6*", "its_energy_eV": {"covered": {"rev-vdW-DF2": -5.89, "r²SCAN+rVV10": -6.53, "optB88-vdW": -6.2, "RPBE": -4.65, "range": "1.88 eV, 32% of their mean size (0.64 eV without RPBE)", "signs": "agree"}}, "in_rev-vdW-DF2": {"bonded": "Ir to 1 Si; F to 1 Si (×3)", "bonds_to_the_slab_Å": {"Ir1–Si(l)": [2.56], "F4–Si(l)": [1.73], "F5–Si(l)": [1.69], "F6–Si(s)": [1.71]}, "own_bonds_Å": {"Ir1–F2": 1.9, "Ir1–F3": 1.88, "Ir1–F4": 2.18, "Ir1–F5": 2.16, "Ir1–F6": 2.2, "Ir1–F7": 1.92}, "bader_charge_e": -2.46, "bader_charges_e": {"Ir1": 1.54, "F2": -0.54, "F3": -0.51, "F4": -0.78, "F5": -0.82, "F6": -0.82, "F7": -0.55}, "work_function_eV": {"the_layer_alone": 4.72, "with_it": 5.6}, "structure_Å": "Ir1 0.00 0.00 2.98; F2 0.10 -1.82 3.51; F3 -1.14 0.56 4.37; F4 -0.35 2.12 2.60; F5 -1.91 -0.66 2.24; F6 1.42 -1.00 1.63; F7 1.65 0.56 3.79; Si(l) 0.37 1.67 1.08; Si(l) -2.11 -1.66 0.90; Si(s) 1.42 -1.18 -0.06"}, "notes": ["So that value says nothing of the layer's effect, and isn't given."], "doubts": ["Some of these results are doubtful; see the notes after them."], "notes_on_the_results": {"doubts": ["IrF6* moves an atom of the slab or the layer by 0.87 Å, so it doesn't simply lie on the face as that was cut.", "In rev-vdW-DF2 2 of 5 starts of IrF6* didn't stay as they were. The lowest of those became IrF4* + 2 F*, 2.79 eV below the given state, which may be short-lived.", "On PET-MAD 29 of 112 starts of IrF6* broke up, so it may split as it lands. Its state is only the lowest that stayed whole."]}, "run_times": ["a search for a fragment's layers with the learned potential PET-MAD (132 atoms): 5,184 s on 16 vCPUs (AMD EPYC).", "anneals by molecular dynamics, and relaxations with a learned potential, and not DFT (108 atoms): 85 s on one shared H100.", "relaxations with a learned potential, and not DFT, 2 runs (108 to 115 atoms): 2 to 37 s each on one shared H100.", "rev-vdW-DF2 relaxation of a slab in our DFT code, 10 runs (108 to 115 atoms): 117 to 1,515 s each on 16 vCPUs (AMD EPYC, Intel Xeon).", "rev-vdW-DF2 single point on a slab in our DFT code, with a search for lower electronic states, 4 runs (108 to 115 atoms): 108 to 389 s each on 16 vCPUs (AMD EPYC, Intel Xeon).", "a search for a fragment's poses with the learned potential PET-MAD (115 atoms): 1,569 s on 16 vCPUs (Intel Xeon).", "r²SCAN+rVV10 single point on a slab in our DFT code, with a search for lower electronic states, 2 runs (108 to 115 atoms): 137 to 266 s each on 16 vCPUs (AMD EPYC, Intel Xeon).", "optB88-vdW single point on a slab in our DFT code, with a search for lower electronic states, 2 runs (108 to 115 atoms): 44 to 47 s each on 16 vCPUs (AMD EPYC).", "RPBE single point on a slab in our DFT code, with a search for lower electronic states, 2 runs (108 to 115 atoms): 39 to 56 s each on 16 vCPUs (AMD EPYC).", "rev-vdW-DF2 force constants of an adsorbate by finite differences in our DFT code, 2 runs (115 atoms): 708 to 1,713 s each on 16 vCPUs (Intel Xeon)."]}